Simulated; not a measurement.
{"formula": "AgAuF4", "space_group": "I4/mcm", "property": "phonon spectrum", "method": {"name": "harmonic phonons by finite displacements in r²SCAN", "program": "The DFT code for the forces and phonopy 4.13 for the interpolation, with our own scripts for the force constants and sums", "known_error": "In our tests of r²SCAN on insulators without moments, the highest optical frequency at Γ, without any longitudinal shift, was typically 1.3% from the measured one (91 crystals) and the entropy at 298 K 1.2% (62), with nine in ten within about 6 and 4%, but one soft polar mode was 30% too low."}, "notes": ["The force constants are from frozen waves at 4 distinct wavevectors, on a superlattice that is at least 11 Å across.", "The LO–TO splitting is from Born charges and ε∞ found by perturbation theory with r²SCAN.", "The optical frequencies at Γ are without the shift of the longitudinal modes.", "The sums over the modes are given whether or not the crystal survives to each temperature, and leave out anharmonicity and thermal expansion.", "An instability between the calculated wavevectors could be missed, as could a weak one to a uniform strain.", "The Debye temperature is that of a Debye spectrum with the same mean frequency, and can lie far from the usual one, which rests on the sound waves.", "The dispersion's lines are in the reciprocal axes of the conventional cell, and run from Γ up to the wave that doubles the primitive cell. A point with * is interpolated, which is least sure for the lowest branches, and can make a real mode imaginary. At ζ = 0 the longitudinal modes have their shift for that direction.", "Wavevectors q are in the reciprocal axes of the conventional cell.", "The values leave out spin–orbit coupling.", "The remaining notes are on the crystal's structure and ground state.", "r²SCAN puts Cu's and Ag's filled d levels too high, so such a compound's gap is typically 1 to 2 eV too narrow, and can close."], "structure": {"cell": {"a": 5.731, "c": 10.746}, "sites": [["Ag", "4a", 0, 0, 0.25], ["Au", "4d", 0, 0.5, 0], ["F", "16l", 0.1709, 0.6709, 0.1277]], "relaxed_in": "r²SCAN", "starting_structure": "a measured one from the Crystallography Open Database"}, "values": {"has_imaginary_modes": false, "highest_frequency_cm-1": 600, "optical_frequencies_at_gamma_cm-1": [57, 66, 80, 80, 84, 84, 101, 101, 108, 110, 111, 111, 129, 129, 188, 199, 207, 214, 231, 233, 233, 251, 251, 253, 253, 516, 520, 522, 522, 544, 544, 546, 553], "highest_longitudinal_frequency_at_gamma_cm-1": 592, "frequencies_at_zone_boundary_cm-1": {"q = (1/2, 0, 1/2)": [42, 42, 54, 54, 69, 69, 86, 86, 88, 88, 100, 100, 101, 101, 140, 140, 158, 158, 205, 205, 226, 226, 244, 244, 246, 246, 250, 250, 506, 506, 520, 520, 548, 548, 574, 574], "q = (0, 0, 1)": [45, 45, 48, 48, 66, 70, 70, 73, 80, 94, 94, 101, 104, 113, 113, 166, 166, 198, 202, 204, 219, 233, 233, 241, 241, 245, 246, 246, 504, 506, 506, 511, 553, 565, 565, 600], "q = (1/2, 1/2, 0)": [45, 53, 54, 56, 57, 58, 66, 74, 89, 100, 100, 106, 108, 120, 127, 152, 157, 170, 205, 210, 221, 231, 236, 237, 244, 247, 247, 248, 503, 509, 522, 522, 545, 549, 567, 572]}, "dispersion_cm-1": {"(ζ, 0, 0)": {"ζ = 0": [0, 0, 0, 57, 66, 80, 84, 84, 85, 101, 106, 108, 110, 111, 111, 129, 129, 188, 199, 207, 214, 231, 233, 242, 251, 251, 253, 254, 516, 520, 522, 522, 544, 546, 553, 572], "ζ = 1/2*": [41, 44, 49, 57, 68, 73, 80, 86, 87, 89, 91, 100, 105, 105, 137, 146, 153, 160, 198, 214, 220, 233, 239, 242, 247, 248, 248, 251, 508, 511, 512, 512, 556, 561, 567, 568], "ζ = 1": [45, 45, 48, 48, 66, 70, 70, 73, 80, 94, 94, 101, 104, 113, 113, 166, 166, 198, 202, 204, 219, 233, 233, 241, 241, 245, 246, 246, 504, 506, 506, 511, 553, 565, 565, 600]}, "(ζ, ζ, 0)": {"ζ = 0": [0, 0, 0, 57, 66, 80, 84, 84, 85, 101, 106, 108, 110, 111, 111, 129, 129, 188, 199, 207, 214, 231, 233, 242, 251, 251, 253, 254, 516, 520, 522, 522, 544, 546, 553, 572], "ζ = 1/4*": [27, 31, 51, 59, 60, 72, 76, 82, 89, 93, 98, 104, 108, 114, 139, 139, 139, 166, 204, 206, 215, 235, 236, 242, 247, 250, 251, 252, 510, 513, 520, 522, 547, 548, 561, 573], "ζ = 1/2": [45, 53, 54, 56, 57, 58, 66, 74, 89, 100, 100, 106, 108, 120, 127, 152, 157, 170, 205, 210, 221, 231, 236, 237, 244, 247, 247, 248, 503, 509, 522, 522, 545, 549, 567, 572]}, "(0, 0, ζ)": {"ζ = 0": [0, 0, 0, 57, 66, 80, 80, 84, 84, 101, 101, 110, 111, 111, 121, 129, 129, 188, 199, 207, 214, 232, 233, 233, 251, 251, 253, 253, 516, 520, 522, 522, 544, 544, 546, 592], "ζ = 1/2*": [23, 23, 51, 61, 70, 71, 71, 76, 76, 95, 95, 108, 112, 112, 114, 149, 149, 193, 200, 208, 212, 235, 235, 237, 247, 248, 249, 249, 511, 511, 511, 516, 549, 557, 557, 595], "ζ = 1": [45, 45, 48, 48, 66, 70, 70, 73, 80, 94, 94, 101, 104, 113, 113, 166, 166, 198, 202, 204, 219, 233, 233, 241, 241, 245, 246, 246, 504, 506, 506, 511, 553, 565, 565, 600]}}, "density_of_states": {"bin_width_cm-1": 40, "percent_of_modes": [3, 18, 19, 8, 3, 13, 14, 0, 0, 0, 0, 0, 10, 7, 6]}, "mean_frequency_cm-1": 231, "mean_frequency_by_element_cm-1": {"Ag": 88, "Au": 142, "F": 288}, "debye_temperature_of_the_mean_frequency_K": 442, "widest_gap_cm-1": 249, "branch_groups": [{"branches": 28, "range_cm-1": [0, 254], "kinetic_energy_percent": {"F": 60, "Ag": 21, "Au": 19}}, {"branches": 4, "range_cm-1": [503, 522], "kinetic_energy_percent": {"F": 100}}, {"branches": 4, "range_cm-1": [544, 600], "kinetic_energy_percent": {"F": 84, "Au": 16}}], "zero_point_energy_meV_per_atom": 42.9, "vibrational_free_energy_meV_per_atom": {"50 K": 42, "100 K": 38, "200 K": 19, "298 K": -10, "600 K": -137, "1000 K": -364}, "vibrational_entropy_J_per_K_mol_atoms": {"50 K": 4.8, "100 K": 12.2, "200 K": 23.6, "298 K": 31.9, "600 K": 48.0, "1000 K": 60.4}, "isochoric_heat_capacity_J_per_K_mol_atoms": {"50 K": 7.7, "100 K": 13.7, "200 K": 19.3, "298 K": 21.7, "600 K": 24.0, "1000 K": 24.6}, "isochoric_specific_heat_at_298_K_J_per_g_K": 0.342, "mean_on_site_force_constant_N_per_m": {"Ag": 56, "Au": 531, "F": 127}, "rms_displacement_along_one_axis_at_298_K_Å": {"Ag": 0.125, "Au": 0.106, "F": 0.146}, "rms_displacement_along_one_axis_at_0_K_Å": {"Ag": 0.046, "Au": 0.035, "F": 0.07}, "rms_displacement_by_axis_at_298_K_Å": {"Ag": {"c": 0.127, "perpendicular to c": 0.123}, "Au": {"c": 0.11, "perpendicular to c": 0.104}, "F": {"c": 0.143, "perpendicular to c": 0.147}}}, "ground_state": {"method": "r²SCAN", "program": "dft", "energy_above_hull_meV_per_atom": 0, "magnetic_order": "none"}, "notes_on_the_results": {"notes": ["The zone's boundary is listed only where a wave doubles the cell. The softest mode there has 48% of its kinetic energy on Au, 32% on Ag and 19% on F."]}, "run_times": {"this_property": ["r²SCAN single point, 9 runs (12 atoms, 128 k-points): 14 to 37 s each on 4 vCPUs (AMD EPYC), summing to 4.2 min.", "r²SCAN single point, 19 runs (24 atoms, 64 k-points): 15 to 26 s each on 16 vCPUs (AMD EPYC), summing to 6.6 min.", "r²SCAN DFPT permittivity and Born charges with their ground state (12 atoms, 147 k-points, further k-points of its own for the field's response): 17 s on 16 vCPUs (AMD EPYC).", "phonopy, phonon spectrum and thermal properties from given force constants (12 atoms): 5 s on 4 vCPUs (Intel Xeon).", "phonopy, phonon density of states from given force constants (12 atoms): 3 s on 4 vCPUs (Intel Xeon).", "phonopy, phonon dispersion from given force constants (12 atoms): 2 s on 4 vCPUs (Intel Xeon).", "Together these used 2.1 vCPU-hours."]}}